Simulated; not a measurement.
{"formula": "Sc4P2Se", "space_group": "R-3m", "property": "altermagnetism and spin splitting", "method": {"name": "r²SCAN", "program": "dft", "known_error": "Its classing of a given order agreed with a second analysis for all 137 antiferromagnets in our tests, so it is as sure as the calculated order and structure."}, "notes": ["The remaining notes are on the crystal's structure and ground state.", "r²SCAN can give a metal moments that are too large, or that the real one lacks, and can choose the wrong order."], "values": {"is_altermagnet": false, "largest_spin_moment_within_a_sphere_μB": 0.15}, "structure": {"cell": {"a": 3.73, "c": 36.287}, "sites": [["Sc", "6c", 0, 0, 0.1282], ["Sc", "6c", 0, 0, 0.2853], ["P", "6c", 0, 0, 0.4213], ["Se", "3a", 0, 0, 0]], "relaxed_in": "r²SCAN", "starting_structure": "a calculated one from the Alexandria database"}, "ground_state": {"method": "r²SCAN", "program": "dft", "energy_above_hull_meV_per_atom": 71, "magnetic_order": "antiferromagnetic"}, "notes_on_the_results": {"notes": ["In the calculated order, spins are opposed in all of the Sc1–Sc1 pairs at 3.53 Å and in none at 3.73 Å. An element's sites are numbered as they come in the structure. The real crystal's pattern can be another.", "It isn't an altermagnet, since a translation takes one spin's atoms to the other's, which makes the two spins' bands the same at every k-point. None of the orders that were searched is one."]}}